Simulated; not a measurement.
{"formula": "C18H24N10O12Zn", "space_group": "P-1", "property": "band gap", "method": {"name": "HSE06, without phonons or spin–orbit coupling, but for the values that name the coupling", "program": "dft", "known_error": ""}, "notes": ["Coordinates of k are in the reciprocal axes of the conventional cell."], "structure": {"cell": {"a": 7.232, "b": 6.972, "c": 12.713, "alpha": 85.78, "beta": 83.56, "gamma": 65.4}, "sites": [["Zn", "1a", 0, 0, 0], ["C", "2i", 0.1764, 0.8522, 0.325], ["C", "2i", 0.1852, 0.9092, 0.2093], ["C", "2i", 0.26, 0.3888, 0.1738], ["C", "2i", 0.3144, 0.3031, 0.3657], ["C", "2i", 0.2994, 0.691, 0.6651], ["C", "2i", 0.3894, 0.3444, 0.2648], ["C", "2i", 0.3782, 0.7327, 0.5653], ["C", "2i", 0.4295, 0.2637, 0.451], ["C", "2i", 0.4171, 0.6531, 0.7497], ["O", "2i", 0.0323, 0.934, 0.1626], ["O", "2i", 0.0783, 0.407, 0.1942], ["O", "2i", 0.0443, 0.6964, 0.9793], ["O", "2i", 0.3163, 0.9364, 0.9666], ["O", "2i", 0.3405, 0.4066, 0.0825], ["O", "2i", 0.345, 0.9251, 0.1708], ["N", "2i", 0.0219, 0.8227, 0.3839], ["N", "2i", 0.0775, 0.7736, 0.4801], ["N", "2i", 0.262, 0.2073, 0.7815], ["N", "2i", 0.2626, 0.7744, 0.4768], ["N", "2i", 0.3293, 0.8219, 0.382], ["H", "2i", 0.0025, 0.6515, 0.9176], ["H", "2i", 0.1566, 0.5755, 0.0105], ["H", "2i", 0.1463, 0.3563, 0.7928], ["H", "2i", 0.1641, 0.303, 0.3776], ["H", "2i", 0.1495, 0.6891, 0.6771], ["H", "2i", 0.2181, 0.1394, 0.7263], ["H", "2i", 0.2738, 0.1195, 0.8516], ["H", "2i", 0.3441, 0.9537, 0.0393], ["H", "2i", 0.3715, 0.2312, 0.5293], ["H", "2i", 0.3581, 0.6207, 0.8279], ["H", "2i", 0.4033, 0.2064, 0.7601], ["H", "2i", 0.4249, 0.7972, 0.9472]], "relaxed_in": "r²SCAN+rVV10", "starting_structure": "a measured one from the Crystallography Open Database"}, "values": {"band_gap_eV": 3.91, "gap_type": "indirect", "valence_top_at": "zone-boundary point k = (0, 0.5, 0)", "conduction_bottom_at": "zone-boundary point k = (0, 0, 0.5)", "least_direct_gap_eV": 3.97, "least_direct_gap_at": "zone-boundary point k = (0.5, 0, 0)", "band_gap_with_spin_orbit_eV": 3.91}, "ground_state": {"method": "r²SCAN+rVV10", "program": "dft", "energy_above_hull_meV_per_atom": 182, "band_gap_eV": 3.01, "magnetic_order": "none"}, "notes_on_the_results": {"notes": ["Spin–orbit coupling doesn't change the gap in r²SCAN on this structure, and so is taken not to change HSE06's."]}, "run_times": {"this_property": ["HSE06 single point with band energies (65 atoms, 12 k-points, bands at 7 k-points): 53 s on 16 vCPUs (Intel Xeon).", "r²SCAN single point, 2 runs (65 atoms): 13 s (80 k-points) and 19 s (18 k-points) on 16 vCPUs.", "r²SCAN single point with band energies, 2 runs (65 atoms, 18 k-points): 34 s (bands at 45 k-points) and 67 s (bands at 88 k-points) on 16 vCPUs (Intel Xeon).", "r²SCAN+SOC single point with band energies (65 atoms, 18 k-points, with a search for the band edges over many further k-points): 43 s on 16 vCPUs (Intel Xeon).", "Together these used 61 vCPU-minutes.", "Of these, the runs added for a study of the band edges with spin–orbit coupling (methods run: r²SCAN, r²SCAN+SOC) used 47 vCPU-minutes.", "A calculation may also rest on runs that weren't added for it."]}}